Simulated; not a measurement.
{"formula": "CoSi", "space_group": "P2_1/c", "property": "orbital make-up of the electronic states", "method": {"name": "r²SCAN, with Löwdin's projections of the states", "program": "our DFT code", "known_error": "In our tests on 61 crystals, our DFT code and VASP agreed within 0.05 eV on a centre and 1 point on a share nine times in ten, but another choice of orbitals often changes a share by 10 to 60% of itself, and typically moves a centre by 0.1 eV, or by 0.3 for an early metal's d and 0.7 for a metal's p."}, "notes": ["Our DFT code projects the states on free atoms' orbitals, made orthogonal by Löwdin's method, and our own script averages over energy, so counts and shares are approximate.", "A shell's centre is the mean energy of the middle 80% of its filled states, over all its element's atoms, and its marks are the means around their 10% and 90% points. Its count includes its share of the bonds, so a formally empty shell has one too.", "Energies are from the Fermi level, and states are counted down to −12 eV, or −17 for Si 3p. A shell may have gaps between its marks, so its centre is a mean and needn't be a level. Weight in a distant band can pull a mark far out, and the centre too.", "Densities of states are of both spins, and are converged to about 5%, except beside narrow peaks and in dips. Those at the Fermi level are averaged over about 0.1 eV, so beside a steep edge they take in its tail.", "The rest of the states lies in shells that aren't named, such as most elements' outer s, or in no orbital, as between the atoms. Most metals' empty p shells aren't projected on, so their neighbours' counts and shares take in part of that weight.", "The remaining notes are on the crystal's structure and ground state.", "r²SCAN puts the magnetic metals Cr, Fe and Co too low in energy beside many of their compounds, so one that has been made can seem unstable, most of all where that element is among its competing phases."], "caution": "The crystal's structure or ground state is in some doubt; see the notes after the results.", "structure": {"cell": {"a": 4.317, "b": 4.336, "c": 5.139, "beta": 118.69}, "sites": [["Co", "4e", 0.1969, 0.1482, 0.3987], ["Si", "4e", 0.3041, 0.6496, 0.5848]], "relaxed_in": "r²SCAN", "starting_structure": "a calculated one from the Alexandria database"}, "values": {"filled_shells": {"Co 3d": {"electrons_per_atom": 8.1, "centre_eV": -2.56, "lower_mark_eV": -5.0, "upper_mark_eV": -1.0}, "Si 3p": {"electrons_per_atom": 2.8, "centre_eV": -5.72, "lower_mark_eV": -10.5, "upper_mark_eV": -2.3}}, "states_at_the_fermi_level_per_eV_per_atom": 0.097, "mean_states_per_eV_per_atom_in_ranges_from_the_fermi_level": {"−1.5 to 0 eV": 0.71, "−0.3 to 0 eV": 0.068, "0 to 0.3 eV": 0.26, "0 to 1.5 eV": 0.38}, "shares_at_the_fermi_level_percent": {"Co 3d": 77, "Si 3p": 14, "the rest": 8}, "states_at_the_fermi_level_per_eV_per_atom_of_its_element": {"Co 3d": 0.15, "Si 3p": 0.028}}, "ground_state": {"method": "r²SCAN", "program": "our DFT code", "energy_above_hull_meV_per_atom": 29, "magnetic_order": "none"}, "notes_on_the_results": {"notes": ["Within 1.5 eV of the Fermi level the density of states, per eV and atom and averaged over about 0.1 eV, is highest (1.39) at the lower end of that range. Within 1.5 eV of the Fermi level it is lowest (0.062) at −0.10 eV.", "The remaining notes are on the crystal's structure and ground state.", "The crystal lies 29 meV per atom above another structure of this formula, a measured one (COD 1010036) in space group P2_13."]}, "run_times": {"this_property": ["Our DFT code, r²SCAN single point with density of states (8 atoms, 576 k-points, 3,825-point k-mesh for the density of states): 23 s on 16 vCPUs (AMD EPYC)."]}}